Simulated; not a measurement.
{"formula": "Na2SrCdF6", "space_group": "P2_1/c", "property": "orbital make-up of the electronic states", "method": {"name": "r²SCAN, with Löwdin's projections of the states", "program": "our DFT code", "known_error": "In our tests on 61 crystals, our DFT code and VASP agreed within 0.05 eV on a centre and 1 point on a share nine times in ten, but another choice of orbitals often changes a share by 10 to 60% of itself, and typically moves a centre by 0.1 eV, or by 0.3 for an early metal's d and 0.7 for a metal's p."}, "notes": ["Our DFT code projects the states on free atoms' orbitals, made orthogonal by Löwdin's method, and our own script averages over energy, so counts and shares are approximate.", "A shell's centre is the mean energy of the middle 80% of its filled states, over all its element's atoms, and its marks are the means around their 10% and 90% points. Its count includes its share of the bonds, so a formally empty shell has one too.", "What a shell has below the lowest energy that is counted, as in the 2s bands of N, O and F, is left out, so its count can be short.", "In our tests against measurement (in arXiv:1505.05245 and arXiv:2007.11150), r²SCAN put the d states of Zn and Cd 1.6 to 3.2 eV too high.", "Energies are from the valence-band top, and states are counted down to −12 eV, or −17 for Cd 4d. A shell may have gaps between its marks, so its centre is a mean and needn't be a level. Weight in a distant band can pull a mark far out, and the centre too.", "The shares of the highest filled and the lowest empty state are means over any states that are degenerate with them. Those within 0.3 eV can differ, since a flatter band nearby can outweigh that state.", "The empty d shell of Sr is projected on for the shares, and not for the counts.", "The d shell of Sr is wide enough to take in part of the neighbours' states, so its weight in the filled states can be too high.", "The remaining notes are on the crystal's structure and ground state.", "The gap of a halide in r²SCAN is typically 25 to 35% too narrow, by our tests."], "caution": "Some of these results are doubtful; see the notes after them.", "structure": {"cell": {"a": 5.861, "b": 6.118, "c": 10.173, "beta": 124.24}, "sites": [["Na", "4e", 0.2274, 0.0435, 0.7233], ["Sr", "2a", 0, 0, 0], ["Cd", "2d", 0.5, 0, 0.5], ["F", "4e", 0.1291, 0.1569, 0.4574], ["F", "4e", 0.2324, 0.6956, 0.4004], ["F", "4e", 0.4017, 0.1055, 0.2618]], "relaxed_in": "r²SCAN", "starting_structure": "a calculated one from the Alexandria database"}, "values": {"filled_shells": {"Cd 4d": {"electrons_per_atom": 10.0, "centre_eV": -4.5, "lower_mark_eV": -4.9, "upper_mark_eV": -2.0}, "F 2p": {"electrons_per_atom": 5.8, "centre_eV": -1.3, "lower_mark_eV": -2.6, "upper_mark_eV": -0.4}}, "shares_within_0.3_eV_of_the_valence_band_top_percent": {"F 2p": 80, "Cd 4d": 18, "Sr 4d": 1, "the rest": 2}, "shares_within_0.3_eV_of_the_conduction_band_bottom_percent": {"F 2p": 6, "Sr 4d": 1, "the rest": 93}, "shares_of_the_highest_filled_state_percent": {"F 2p": 79, "Cd 4d": 19, "the rest": 2}, "shares_of_the_lowest_empty_state_percent": {"F 2p": 4, "Sr 4d": 1, "the rest": 95}}, "ground_state": {"method": "r²SCAN", "program": "our DFT code", "energy_above_hull_meV_per_atom": 79, "magnetic_order": "none"}, "notes_on_the_results": {"notes": ["The rest of the states lies in shells that aren't named, such as most elements' outer s, or in no orbital, as between the atoms. At the conduction-band bottom it is so large that the named shells are a poor description. Most metals' empty p shells aren't projected on, so their neighbours' counts and shares take in part of that weight."]}, "run_times": {"this_property": ["Our DFT code, r²SCAN single point with density of states, 2 runs (20 atoms, 60 k-points, 630-point k-mesh for the density of states): 28 to 62 s each on 16 vCPUs.", "Of these, the runs added for the analysis of the shells (methods run: r²SCAN) used 7.5 vCPU-minutes.", "Of these, the runs added for the analysis of the band edges (methods run: r²SCAN) used 17 vCPU-minutes.", "A calculation may also rest on runs that weren't added for it."]}}